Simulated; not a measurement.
{"series": "Wet etching of Y(OH)₂(H₂O)–OY(OH)₂(H₂O), with 3 further water molecules", "what_changes": "the etchant", "about": "These values are gathered from the members' own records, and the series may have further members that aren't given here. A pair of members is compared in the methods that have both. The methods disagree on it if two put it in opposite orders, each by more than any stated margin, and it's otherwise too close to tell if one is within that margin. Signs are counted likewise. A percentage is null where the mean size is within the margin. Agreement between methods doesn't show that they're right.", "quantities": [{"quantity": "the free-energy barrier at 25 °C, in kJ/mol, as the largest rise from the separate reactants, their complex or an intermediate", "methods_and_checks": ["Each cluster is a free molecule, whose name gives the bond that breaks after a dash, or as atoms 1 and 2 of its SMILES, and one step's rate isn't a film's etch rate. The functionals' values are def2-TZVPD single points by PySCF 2.15.1, in SMD water unless another continuum is named, on B3LYP-D4's structures, which a learned potential proposed, and with B3LYP-D4's vibrations. Any CCSD(T) is Psi4 1.11's DLPNO, with MP2's correction to the basis limit and ωB97M-V's solvation. The separate reactants are the cluster alone, and the etchant with its waters, each at 1 mol/L but for water, which is pure. Every method's barrier is along the path whose top is the lowest found by ωB97M-V, though it may start from a minimum beside that path, and every method's highest free energy is on that same path, which needn't be the lowest by the other methods. These calculations missed their check against measurements. ωB97M-V's barriers are 13 kJ/mol (17%) off on average for molecules in water, and order 49 of 53 clearly different pairs rightly, but its differences are about as far off as the measured ones are large. Against films' etch rates it's 27 kJ/mol (30%) off for Si, Ge and their compounds, and 44 (54%) too low for metals' oxides. It orders only 24 of 35 clear pairs of films rightly, and wrongly makes nitride faster than silica in dilute HF, and Ge slower than Si in H₂O₂.", "A metal starts with at most four neighbours here, fewer than it has in many solids, and so may react far more easily than its film. Its levels include its uptake of water, which is taken to be fast, so they aren't like for like with a nonmetal's. It can take up only the case's own few waters, which it shares with any second metal, so it may still have too few.", {"for": ["OH⁻", "H₃O⁺ (hydrolysis)"], "about": "Water's own path also runs in such a bath, so a barrier above water's doesn't mean that this etchant slows the step."}, {"for": ["HF with H₃O⁺", "HCl"], "about": "The etchant's parts start together, and the cost of bringing them together from a dilute bath is left out."}], "members": [{"member": "water", "note": "Hydrolysis. The cluster's form has OH(Y) and OH(Y)(Y) in place of the named form's O(Y)(Y) and OH₂(Y), since none was found that is clearly lower by ωB97M-V.", "ωB97M-V": 36.6, "PBE0-D3(BJ)": 35.0, "r²SCAN-D4": 30.2, "LC-ωPBE-D3(BJ)": 36.3, "ωB97M-V in C-PCM": 50.1}, {"member": "OH⁻", "note": "Hydrolysis. The cluster's form has OH(Y) and OH(Y)(Y) in place of the named form's O(Y)(Y) and OH₂(Y), since none was found that is clearly lower by ωB97M-V.", "ωB97M-V": 37.8, "PBE0-D3(BJ)": 26.4, "r²SCAN-D4": 30.7, "LC-ωPBE-D3(BJ)": 31.5, "ωB97M-V in C-PCM": 49.9}, {"member": "H₃O⁺ (hydrolysis)", "note": "Hydrolysis. The cluster's form has OH(Y) and OH(Y)(Y) in place of the named form's O(Y)(Y) and OH₂(Y), since none was found that is clearly lower by ωB97M-V. Its record lists a doubt.", "ωB97M-V": 44.3, "PBE0-D3(BJ)": 31.1, "r²SCAN-D4": 34.7, "LC-ωPBE-D3(BJ)": 38.5, "ωB97M-V in C-PCM": 65.7}, {"member": "HF", "note": "Binding first. The cluster's form has OH(Y) and OH(Y)(Y) in place of the named form's O(Y)(Y) and OH₂(Y), since none was found that is clearly lower by ωB97M-V.", "ωB97M-V": 43.8, "PBE0-D3(BJ)": 33.3, "r²SCAN-D4": 35.9, "LC-ωPBE-D3(BJ)": 39.2, "ωB97M-V in C-PCM": 59.8}, {"member": "F⁻", "note": "Binding first. The cluster's form has OH(Y) and OH(Y)(Y) in place of the named form's O(Y)(Y) and OH₂(Y), since none was found that is clearly lower by ωB97M-V. Its record lists a doubt.", "ωB97M-V": 29.2, "PBE0-D3(BJ)": 28.9, "r²SCAN-D4": 29.4, "LC-ωPBE-D3(BJ)": 27.9, "ωB97M-V in C-PCM": 30.6}, {"member": "HF₂⁻", "note": "Binding first. The cluster's form has OH(Y) and OH(Y)(Y) in place of the named form's O(Y)(Y) and OH₂(Y), since none was found that is clearly lower by ωB97M-V.", "ωB97M-V": 40.1, "PBE0-D3(BJ)": 30.6, "r²SCAN-D4": 31.8, "LC-ωPBE-D3(BJ)": 35.5, "ωB97M-V in C-PCM": 59.5}, {"member": "HF with H₃O⁺", "note": "Binding first. Its zero leaves out the coming together of HF and H₃O⁺ from a dilute bath, whose free energy is +21 kJ/mol by ωB97M-V at 1 mol/L, from three waters round each. The cluster's form has OH(Y) and OH(Y)(Y) in place of the named form's O(Y)(Y) and OH₂(Y), since none was found that is clearly lower by ωB97M-V.", "ωB97M-V": 42.5, "PBE0-D3(BJ)": 42.5, "r²SCAN-D4": 38.1, "LC-ωPBE-D3(BJ)": 42.0, "ωB97M-V in C-PCM": 55.3}, {"member": "H₃PO₄", "note": "Binding first. The cluster's form has OH(Y) and OH(Y)(Y) in place of the named form's O(Y)(Y) and OH₂(Y), since none was found that is clearly lower by ωB97M-V.", "ωB97M-V": 46.8, "PBE0-D3(BJ)": 53.3, "r²SCAN-D4": 47.3, "LC-ωPBE-D3(BJ)": 50.2}, {"member": "HCl", "note": "Binding first. Its zero leaves out the coming together of Cl⁻ and H₃O⁺ from a dilute bath, whose free energy is +22 kJ/mol by ωB97M-V at 1 mol/L, from three waters round each. The cluster's form has OH(Y) and OH(Y)(Y) in place of the named form's O(Y)(Y) and OH₂(Y), since none was found that is clearly lower by ωB97M-V.", "ωB97M-V": 55.0, "PBE0-D3(BJ)": 43.8, "r²SCAN-D4": 41.5, "LC-ωPBE-D3(BJ)": 49.4, "ωB97M-V in C-PCM": 82.0}, {"member": "H₂O₂, keeping its O–O bond", "note": "Binding first. The cluster's form has OH(Y) and OH(Y)(Y) in place of the named form's O(Y)(Y) and OH₂(Y), since none was found that is clearly lower by ωB97M-V.", "ωB97M-V": 48.3, "PBE0-D3(BJ)": 39.6, "r²SCAN-D4": 42.8, "LC-ωPBE-D3(BJ)": 44.5, "ωB97M-V in C-PCM": 60.9}]}, {"quantity": "the path's highest free energy above the separate reactants at 25 °C, in kJ/mol", "methods_and_checks": ["Each cluster is a free molecule, whose name gives the bond that breaks after a dash, or as atoms 1 and 2 of its SMILES, and one step's rate isn't a film's etch rate. The functionals' values are def2-TZVPD single points by PySCF 2.15.1, in SMD water unless another continuum is named, on B3LYP-D4's structures, which a learned potential proposed, and with B3LYP-D4's vibrations. Any CCSD(T) is Psi4 1.11's DLPNO, with MP2's correction to the basis limit and ωB97M-V's solvation. The separate reactants are the cluster alone, and the etchant with its waters, each at 1 mol/L but for water, which is pure. Every method's barrier is along the path whose top is the lowest found by ωB97M-V, though it may start from a minimum beside that path, and every method's highest free energy is on that same path, which needn't be the lowest by the other methods. These calculations missed their check against measurements. ωB97M-V's barriers are 13 kJ/mol (17%) off on average for molecules in water, and order 49 of 53 clearly different pairs rightly, but its differences are about as far off as the measured ones are large. Against films' etch rates it's 27 kJ/mol (30%) off for Si, Ge and their compounds, and 44 (54%) too low for metals' oxides. It orders only 24 of 35 clear pairs of films rightly, and wrongly makes nitride faster than silica in dilute HF, and Ge slower than Si in H₂O₂.", "A metal starts with at most four neighbours here, fewer than it has in many solids, and so may react far more easily than its film. Its levels include its uptake of water, which is taken to be fast, so they aren't like for like with a nonmetal's. It can take up only the case's own few waters, which it shares with any second metal, so it may still have too few.", {"for": ["OH⁻", "H₃O⁺ (hydrolysis)"], "about": "Water's own path also runs in such a bath, so a barrier above water's doesn't mean that this etchant slows the step."}, {"for": ["HF with H₃O⁺", "HCl"], "about": "The etchant's parts start together, and the cost of bringing them together from a dilute bath is left out."}], "members": [{"member": "water", "ωB97M-V": -36.6, "PBE0-D3(BJ)": -23.1, "r²SCAN-D4": -44.4, "LC-ωPBE-D3(BJ)": -30.2, "ωB97M-V in C-PCM": -72.7}, {"member": "OH⁻", "ωB97M-V": -39.2, "PBE0-D3(BJ)": -29.1, "r²SCAN-D4": -46.0, "LC-ωPBE-D3(BJ)": -29.2, "ωB97M-V in C-PCM": -84.0}, {"member": "H₃O⁺ (hydrolysis)", "ωB97M-V": -91.1, "PBE0-D3(BJ)": -75.3, "r²SCAN-D4": -91.6, "LC-ωPBE-D3(BJ)": -83.4, "ωB97M-V in C-PCM": -123.4}, {"member": "HF", "ωB97M-V": -85.1, "PBE0-D3(BJ)": -64.5, "r²SCAN-D4": -83.3, "LC-ωPBE-D3(BJ)": -77.2, "ωB97M-V in C-PCM": -125.7}, {"member": "F⁻", "ωB97M-V": -31.0, "PBE0-D3(BJ)": -12.0, "r²SCAN-D4": -34.0, "LC-ωPBE-D3(BJ)": -18.1, "ωB97M-V in C-PCM": -86.4}, {"member": "HF₂⁻", "ωB97M-V": -55.8, "PBE0-D3(BJ)": -38.3, "r²SCAN-D4": -62.3, "LC-ωPBE-D3(BJ)": -45.4, "ωB97M-V in C-PCM": -117.0}, {"member": "HF with H₃O⁺", "ωB97M-V": -181.2, "PBE0-D3(BJ)": -146.2, "r²SCAN-D4": -166.0, "LC-ωPBE-D3(BJ)": -168.6, "ωB97M-V in C-PCM": -234.3}, {"member": "H₃PO₄", "ωB97M-V": -131.6, "PBE0-D3(BJ)": -118.9, "r²SCAN-D4": -131.3, "LC-ωPBE-D3(BJ)": -129.0, "ωB97M-V in C-PCM": -155.0}, {"member": "HCl", "ωB97M-V": -93.7, "PBE0-D3(BJ)": -75.5, "r²SCAN-D4": -91.6, "LC-ωPBE-D3(BJ)": -86.2, "ωB97M-V in C-PCM": -131.3}, {"member": "H₂O₂, keeping its O–O bond", "ωB97M-V": -48.4, "PBE0-D3(BJ)": -32.9, "r²SCAN-D4": -57.2, "LC-ωPBE-D3(BJ)": -39.1, "ωB97M-V in C-PCM": -91.4}], "agreement": {"margin": 4.0, "all methods": {"on_each_member's_sign": {"agree": 10, "disagree": 0}, "on_each_pair's_order": {"agree": 39, "disagree": 1, "too_close_to_tell": 5}}, "PBE0-D3(BJ) against ωB97M-V": {"on_each_member's_sign": {"agree": 10, "disagree": 0}, "on_each_pair's_order": {"agree": 42, "disagree": 0, "too_close_to_tell": 3}, "mean_difference": 17.8, "mean_absolute_difference_as_percent_of_the_mean_size": 22.4, "mean_absolute_difference_in_changes_between_members_as_percent_of_their_mean_size": 12.9}, "r²SCAN-D4 against ωB97M-V": {"on_each_member's_sign": {"agree": 10, "disagree": 0}, "on_each_pair's_order": {"agree": 43, "disagree": 0, "too_close_to_tell": 2}, "mean_difference": -1.4, "mean_absolute_difference_as_percent_of_the_mean_size": 6.7, "mean_absolute_difference_in_changes_between_members_as_percent_of_their_mean_size": 14.4}, "LC-ωPBE-D3(BJ) against ωB97M-V": {"on_each_member's_sign": {"agree": 10, "disagree": 0}, "on_each_pair's_order": {"agree": 43, "disagree": 0, "too_close_to_tell": 2}, "mean_difference": 8.73, "mean_absolute_difference_as_percent_of_the_mean_size": 11.0, "mean_absolute_difference_in_changes_between_members_as_percent_of_their_mean_size": 6.5}, "ωB97M-V in C-PCM against ωB97M-V": {"on_each_member's_sign": {"agree": 10, "disagree": 0}, "on_each_pair's_order": {"agree": 40, "disagree": 1, "too_close_to_tell": 4}, "mean_difference": -42.8, "mean_absolute_difference_as_percent_of_the_mean_size": 53.9, "mean_absolute_difference_in_changes_between_members_as_percent_of_their_mean_size": 25.0}}}, {"quantity": "the free energy of the whole reaction with the neutral reagent, between separate molecules with no explicit water at 25 °C, in kJ/mol", "methods_and_checks": ["Each cluster is a free molecule, whose name gives the bond that breaks after a dash, or as atoms 1 and 2 of its SMILES, and one step's rate isn't a film's etch rate. The functionals' values are def2-TZVPD single points by PySCF 2.15.1, in SMD water unless another continuum is named, on B3LYP-D4's structures, which a learned potential proposed, and with B3LYP-D4's vibrations. Any CCSD(T) is Psi4 1.11's DLPNO, with MP2's correction to the basis limit and ωB97M-V's solvation. The separate reactants are the cluster alone, and the etchant with its waters, each at 1 mol/L but for water, which is pure.", "Against eight measured equilibria, ωB97M-V's net reactions are 28 kJ/mol (109%) too favourable for the four in which HF replaces a borate's OH, and 6 (47%) off on average for the rest.", {"for": ["HF"], "about": "Against the NBS tables (Wagman et al., J. Phys. Chem. Ref. Data 11, Suppl. 2, 1982), ωB97M-V in SMD hydrates a lone HF 14 kJ/mol (43%) too weakly, and a water 4 kJ/mol (16%) too strongly, which by itself makes the side with HF too high."}], "members": [{"member": "water", "note": "The form of [OH][Y]([OH])(<-[OH2])[O][Y]([OH])([OH])<-[OH2] that is used has OH(Y) and OH(Y)(Y) in place of the named form's O(Y)(Y) and OH₂(Y), since none was found that is clearly lower by ωB97M-V.", "ωB97M-V": 42.3, "PBE0-D3(BJ)": 48.7, "r²SCAN-D4": 46.5, "LC-ωPBE-D3(BJ)": 46.8, "CCSD(T)": 42.8, "ωB97M-V in C-PCM": 52.4}, {"member": "HF", "note": "The form of [OH][Y]([OH])(<-[OH2])[O][Y]([OH])([OH])<-[OH2] that is used has OH(Y) and OH(Y)(Y) in place of the named form's O(Y)(Y) and OH₂(Y), since none was found that is clearly lower by ωB97M-V.", "ωB97M-V": -29.6, "PBE0-D3(BJ)": -22.9, "r²SCAN-D4": -26.9, "LC-ωPBE-D3(BJ)": -28.8, "CCSD(T)": -27.9, "ωB97M-V in C-PCM": -15.6}, {"member": "H₃PO₄", "note": "The form of [OH][Y]([OH])(<-[OH2])[O][Y]([OH])([OH])<-[OH2] that is used has OH(Y) and OH(Y)(Y) in place of the named form's O(Y)(Y) and OH₂(Y), since none was found that is clearly lower by ωB97M-V. The form of O=P(O)(O)[O][Y]([OH])([OH])<-[OH2] that is used has O(P) and OH₂(Y) in place of the named form's OH(P) and OH(Y), since none was found that is clearly lower by ωB97M-V.", "ωB97M-V": -35.5, "PBE0-D3(BJ)": -32.4, "r²SCAN-D4": -31.8, "LC-ωPBE-D3(BJ)": -37.7, "CCSD(T)": -36.5, "ωB97M-V in C-PCM": 11.5}, {"member": "HCl", "note": "The form of [OH][Y]([OH])(<-[OH2])[O][Y]([OH])([OH])<-[OH2] that is used has OH(Y) and OH(Y)(Y) in place of the named form's O(Y)(Y) and OH₂(Y), since none was found that is clearly lower by ωB97M-V.", "ωB97M-V": -43.8, "PBE0-D3(BJ)": -40.0, "r²SCAN-D4": -39.5, "LC-ωPBE-D3(BJ)": -38.3, "CCSD(T)": -44.8, "ωB97M-V in C-PCM": -34.1}, {"member": "H₂O₂, keeping its O–O bond", "note": "The form of [OH][Y]([OH])(<-[OH2])[O][Y]([OH])([OH])<-[OH2] that is used has OH(Y) and OH(Y)(Y) in place of the named form's O(Y)(Y) and OH₂(Y), since none was found that is clearly lower by ωB97M-V.", "ωB97M-V": 26.4, "PBE0-D3(BJ)": 34.4, "r²SCAN-D4": 26.4, "LC-ωPBE-D3(BJ)": 34.1, "CCSD(T)": 22.8, "ωB97M-V in C-PCM": 32.7}], "agreement": {"margin": 4.0, "all methods": {"on_each_member's_sign": {"agree": 4, "disagree": 1}, "on_each_pair's_order": {"agree": 8, "disagree": 1, "too_close_to_tell": 1}}, "PBE0-D3(BJ) against ωB97M-V": {"on_each_member's_sign": {"agree": 5, "disagree": 0}, "on_each_pair's_order": {"agree": 10, "disagree": 0}, "mean_difference": 5.6, "mean_absolute_difference_as_percent_of_the_mean_size": 15.8, "mean_absolute_difference_in_changes_between_members_as_percent_of_their_mean_size": 5.4}, "r²SCAN-D4 against ωB97M-V": {"on_each_member's_sign": {"agree": 5, "disagree": 0}, "on_each_pair's_order": {"agree": 10, "disagree": 0}, "mean_difference": 2.98, "mean_absolute_difference_as_percent_of_the_mean_size": 8.4, "mean_absolute_difference_in_changes_between_members_as_percent_of_their_mean_size": 4.3}, "LC-ωPBE-D3(BJ) against ωB97M-V": {"on_each_member's_sign": {"agree": 5, "disagree": 0}, "on_each_pair's_order": {"agree": 9, "disagree": 0, "too_close_to_tell": 1}, "mean_difference": 3.26, "mean_absolute_difference_as_percent_of_the_mean_size": 11.7, "mean_absolute_difference_in_changes_between_members_as_percent_of_their_mean_size": 10.5}, "CCSD(T) against ωB97M-V": {"on_each_member's_sign": {"agree": 5, "disagree": 0}, "on_each_pair's_order": {"agree": 10, "disagree": 0}, "mean_difference": -0.68, "mean_absolute_difference_as_percent_of_the_mean_size": 4.4, "mean_absolute_difference_in_changes_between_members_as_percent_of_their_mean_size": 5.2}, "ωB97M-V in C-PCM against ωB97M-V": {"on_each_member's_sign": {"agree": 4, "disagree": 1}, "on_each_pair's_order": {"agree": 9, "disagree": 1}, "mean_difference": 17.4, "mean_absolute_difference_as_percent_of_the_mean_size": 49.0, "mean_absolute_difference_in_changes_between_members_as_percent_of_their_mean_size": 36.6}}}]}